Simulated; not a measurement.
{"reaction": "TeEt2 + NH3 → TeEt(NH2) + C2H6", "what": "Exchange of Et in diethyltellurium with NH3, in the gas", "ligands": {"Et": "ethyl", "NH2": "amido"}, "about": "Each species is calculated as one uncharged molecule in vacuum, in its lowest form found, whatever its form in a real solid, liquid or vapour. Molecules are chosen to fill series, and some have never been made.", "series": ["Exchange of Et in MEt2 with NH3, in the gas", "Exchange of X in TeX2 with NH3, in the gas", "Exchange of Et in TeEt2 with a co-reactant, in the gas"], "method": {"program": "The DFT code, in Gaussian basis sets, with all electrons and scalar relativity (X2C).", "structures": "Shapes, conformers and spins were searched with the learned potential OrbMol-v2. The lowest few of each spin were then relaxed in PBE0-D3(BJ), which also gave the harmonic vibrations. That used x2c-TZVPPall on C and H, and the energies' basis on other atoms.", "energies": "Single points on those structures, each with a search for lower electronic states, in x2c-TZVPPall (quadruple zeta from K on) with added diffuse functions, and with no counterpoise correction. Open shells are unrestricted, and so is a singlet where that lowers it. Each species has the spin that is lowest in ωB97M-V, which is the main method. ωB97M(2) is a double hybrid.", "CCSD(T)": "On restricted Hartree–Fock orbitals, in x2c-TZVPPall, plus MP2's change on going to x2c-QZVPPall with added diffuse functions. Hf to Hg instead have cc-pwCVTZ-PP and cc-pwCVQZ-PP, with core potentials. The valence is correlated, with any shells just under it, and the rest is frozen. It isn't extrapolated to a complete basis.", "thermal_terms": "An ideal gas at 1 bar, of rigid rotors with PBE0-D3(BJ)'s unscaled harmonic vibrations. The entropy of modes under about 100 cm⁻¹ is damped by Grimme's formula. Only one conformer counts, so entropies and free energies of floppy molecules are rough. All the methods share these terms, and the spin–orbit shift.", "charges_and_bond_orders": "Intrinsic charges and spin populations come from the DFT code's own form of intrinsic atomic orbitals, and bond orders are Wiberg–Mayer indices in similar orbitals.", "spin_orbit_coupling": "Its shift is that of self-consistent two-component PBE0, in a triple-zeta basis with spin–orbit core potentials on heavy atoms. A light degenerate radical has its first-order lowering instead, and a free F, Cl or Br atom has its hydride's shift plus that lowering (an atom's from the DFT code's built-in PBE atom)."}, "check_against_measurements": "This reaction counts as unchecked, as the check had too few cases like it. On 30 measured exchange enthalpies (nearly all the mean, per ligand, of replacing all of a centre's halides, methyls or hydrides with HF or water), ωB97M-V is off by a mean of 5 kJ/mol (11%), and passes the marks that were set beforehand.", "check_of_the_search": "Of 139 random reactions that were searched again, with 2.5 times the effort and other random starts, 0 of 263 species and 2 of 32 saddles came out over 4 kJ/mol lower. The largest fall in a barrier was 41 kJ/mol (13%). The reaction enthalpies moved by a mean of 0.1 kJ/mol (0.04%). That leaves out 1 whose repeat hadn't ended.", "products_less_reactants": {"enthalpy_at_298_K_kJ_per_mol": {"ωB97M-V": 17.6, "PBE0-D3(BJ)": 19.9, "r²SCAN-D4": 15.7, "ωB97M(2)": 18.4, "CCSD(T)": 21.5}, "agreement": "The 5 values agree on its sign. They span 6 kJ/mol, or 33% of ωB97M-V's.", "its_parts_kJ_per_mol": {"ωB97M-V electronic energy": 18.4, "spin–orbit shift": -0.3, "PBE0-D3(BJ) zero-point energy": 1.8, "heating to 298 K": -2.3}, "PBE0-D3(BJ)_entropy_at_298_K_J_per_mol_K": 9, "ωB97M-V_Gibbs_energy_at_1_bar_kJ_per_mol": {"298 K": 15, "500 K": 12, "700 K": 10}, "D3(BJ)_dispersion's_part_of_PBE0's_value_kJ_per_mol": 5.7}, "barrier": {"path": "One step, in the reactant's spin, in which one molecule of the co-reactant binds to the centre, and passes a hydrogen to the leaving ligand's donor atom. No other mechanism was searched, and one may be faster. Any complex of the two reactants isn't calculated here. Where a Lewis acid meets a base such as NH3 or H2O, the barrier from their complex can be higher by 100 kJ/mol or more.", "search": "It's the lowest found in 24 tries with the learned potential OrbMol-v2, refined in PBE0-D3(BJ). Only the potential's own saddle, which lies close by, was followed downhill to both sides.", "check_against_measurements": "This kind of step is unchecked, as the check had no such case. A check on 9 measured activation energies (of β-hydride elimination from alkyls of B, Al and Ga, and of the decay of SiH4, Si2H6 and GeH4) missed its marks, as only 5 gave a saddle in PBE0. With ωB97M-V added for such saddles, 9 of the same cases give one, and ωB97M-V is off by a mean of 10 kJ/mol (6.3%), and most on Si2H6, whose saddle lies under its products. Its changes between like molecules are 83% off, and too few are clear for a verdict.", "from_the_separate_reactants_to_the_saddle_without_tunnelling": {"enthalpy_at_298_K_kJ_per_mol": {"ωB97M-V": 290.5, "PBE0-D3(BJ)": 269.5, "r²SCAN-D4": 257.6, "ωB97M(2)": 294.8, "CCSD(T)": 291.2}, "agreement": "The 5 values agree on its sign. They span 37 kJ/mol, or 13% of ωB97M-V's.", "its_parts_kJ_per_mol": {"ωB97M-V electronic energy": 306.9, "spin–orbit shift": -2.4, "PBE0-D3(BJ) zero-point energy": -10.6, "heating to 298 K": -3.3}, "PBE0-D3(BJ)_entropy_at_298_K_J_per_mol_K": -140, "ωB97M-V_Gibbs_energy_at_1_bar_kJ_per_mol": {"298 K": 332, "500 K": 361, "700 K": 389}, "D3(BJ)_dispersion's_part_of_PBE0's_value_kJ_per_mol": -8.0}, "saddle_in_PBE0-D3(BJ)": {"imaginary_wavenumber_cm⁻¹": 1809, "breaking": [{"bond": "N–H", "length_Å": 1.29, "order": 0.42}, {"bond": "Te–C", "length_Å": 2.756, "order": 0.26}], "forming": [{"bond": "C–H", "length_Å": 1.386, "order": 0.42}, {"bond": "Te–N", "length_Å": 2.269, "order": 0.64}], "moving_hydrogen's_intrinsic_charge_e": 0.25, "centre's_intrinsic_charge_e": 0.4, "atoms_Å": "Te 0.000 0.000 0.000; C -0.657 -2.988 1.766; C 0.374 -1.895 1.966; H -1.597 -2.742 2.268; H -0.324 -3.953 2.162; H -0.894 -3.134 0.710; H 1.314 -2.106 1.464; H 0.630 -1.797 3.031; C 1.197 -1.225 -2.397; C 1.179 -1.595 -0.930; H 0.196 -1.249 -2.832; H 1.610 -0.225 -2.561; H 1.820 -1.924 -2.963; H 0.702 -2.554 -0.749; H 2.174 -1.587 -0.489; N -0.843 0.479 2.051; H -0.256 -0.669 2.108; H -0.428 1.291 2.498; H -1.854 0.571 2.074"}}, "rates": {"method": "Transition-state theory for this one path, with no tunnelling or recrossing, for a free precursor molecule in 100 Pa of the co-reactant. It's capped where the step or its reverse would outrun the collisions of hard spheres 5 Å across. Where the two bind by over about 90 kJ/mol, most of the precursor can be held as their complex, and reacts more slowly than this. It's the forward rate alone, in the high-pressure limit, so a small molecule at a reactor's pressure can be far slower, and a surface far faster. The rates aren't checked against measurements, and an error of 10 kJ/mol changes one 8-fold at 300 °C. The methods share their entropies, whose error can be tenfold too, and isn't in the spread.", "200 °C": {"log10_of_the_rate_per_s": {"ωB97M-V": -29.4, "PBE0-D3(BJ)": -27.1, "r²SCAN-D4": -25.8, "ωB97M(2)": -29.9, "CCSD(T)": -29.5}, "spread_across_methods_in_powers_of_ten": 4.1, "in_ωB97M-V": {"set_by": "the saddle", "ΔH_kJ_per_mol": 292, "log10_of_the_prefactor_of_exp(−ΔH/RT)_per_s": 2.8}}, "300 °C": {"log10_of_the_rate_per_s": {"ωB97M-V": -23.7, "PBE0-D3(BJ)": -21.8, "r²SCAN-D4": -20.7, "ωB97M(2)": -24.1, "CCSD(T)": -23.8}, "spread_across_methods_in_powers_of_ten": 3.4, "in_ωB97M-V": {"set_by": "the saddle", "ΔH_kJ_per_mol": 293, "log10_of_the_prefactor_of_exp(−ΔH/RT)_per_s": 3.0}}, "400 °C": {"log10_of_the_rate_per_s": {"ωB97M-V": -19.7, "PBE0-D3(BJ)": -18.1, "r²SCAN-D4": -17.2, "ωB97M(2)": -20.1, "CCSD(T)": -19.8}, "spread_across_methods_in_powers_of_ten": 2.9, "in_ωB97M-V": {"set_by": "the saddle", "ΔH_kJ_per_mol": 294, "log10_of_the_prefactor_of_exp(−ΔH/RT)_per_s": 3.1}}}, "species": [{"species": "TeEt2", "name": "diethyltellurium", "formula": "C4H10Te", "spin": "singlet", "starts_relaxed": {"by the learned potential": 32, "by DFT, until clearly higher": 3}, "in_PBE0-D3(BJ)": {"bonds_to_the_centre": [{"ligand": "Et", "count": 2, "distances_Å": {"Te–C": 2.149}, "bond_order": 0.97, "relaxed_force_constant_N_per_m": 206, "ligand's_intrinsic_charge_e": -0.12}], "angles_degrees": {"C–Te–C": [96]}, "centre's_charge_e": {"intrinsic": 0.24, "Bader": 0.38}, "dipole_moment_D": 1.59, "highest_filled_level_eV": -5.64, "orbital_gap_eV": 5.2, "zero_point_energy_kJ_per_mol": 343.7, "entropy_at_298_K_J_per_mol_K": 370, "strongest_harmonic_infrared_bands_[cm⁻¹,km/mol]": [[1223, 36], [1235, 20], [3038, 70], [3107, 48], [3144, 29]], "atoms_Å": "Te 0.000 0.000 0.000; C 0.760 -2.599 1.488; C 0.624 -1.112 1.730; H -0.179 -3.032 1.142; H 1.056 -3.114 2.407; H 1.522 -2.815 0.736; H 1.555 -0.668 2.082; H -0.142 -0.894 2.475; C 3.015 -0.188 -0.665; C 1.666 -0.574 -1.232; H 3.084 0.888 -0.504; H 3.204 -0.679 0.292; H 3.818 -0.484 -1.346; H 1.472 -0.075 -2.183; H 1.588 -1.647 -1.406"}}, {"species": "NH3", "name": "ammonia", "formula": "H3N", "smiles": "N", "spin": "singlet"}, {"species": "TeEt(NH2)", "name": "amido(ethyl)tellurium", "formula": "C2H7NTe", "spin": "singlet", "starts_relaxed": {"by the learned potential": 32, "by DFT, until clearly higher": 3}, "in_PBE0-D3(BJ)": {"bonds_to_the_centre": [{"ligand": "Et", "count": 1, "distances_Å": {"Te–C": 2.143}, "bond_order": 0.95, "relaxed_force_constant_N_per_m": 205, "ligand's_intrinsic_charge_e": -0.13}, {"ligand": "NH2", "count": 1, "distances_Å": {"Te–N": 2.031}, "bond_order": 0.94, "relaxed_force_constant_N_per_m": 245, "ligand's_intrinsic_charge_e": -0.29}], "angles_degrees": {"C–Te–N": [94]}, "centre's_charge_e": {"intrinsic": 0.41, "Bader": 0.61}, "dipole_moment_D": 0.38, "highest_filled_level_eV": -5.84, "orbital_gap_eV": 4.9, "zero_point_energy_kJ_per_mol": 240.0, "entropy_at_298_K_J_per_mol_K": 344, "strongest_harmonic_infrared_bands_[cm⁻¹,km/mol]": [[553, 46], [750, 44], [1227, 25], [3038, 38], [3647, 26]], "atoms_Å": "Te 0.000 0.000 0.000; C 1.489 2.282 1.415; C 1.448 1.577 0.078; H 0.540 2.774 1.635; H 1.697 1.572 2.217; H 2.278 3.040 1.428; H 2.405 1.123 -0.175; H 1.169 2.248 -0.738; N 0.876 -1.055 1.499; H 1.162 -1.966 1.166; H 0.226 -1.187 2.262"}}, {"species": "C2H6", "name": "ethane", "formula": "C2H6", "smiles": "CC", "spin": "singlet"}], "run_times": ["search over shapes, conformers and spins, with the learned potential OrbMol-v2, 4 runs (4 to 15 atoms): 11 to 66 s each on 4 vCPUs (AMD EPYC, Intel Xeon).", "PBE0-D3(BJ) relaxations and vibrations, in the DFT code (15 atoms): 143 s on 8 vCPUs (AMD EPYC).", "single points in four functionals, with PBE0's charges and bond orders, in the DFT code, 2 runs (15 to 19 atoms): 73 to 230 s each on 8 vCPUs (AMD EPYC).", "PBE0-D3(BJ) relaxations and vibrations, in the DFT code, 3 runs (4 to 11 atoms): 7 to 232 s each on 4 vCPUs (AMD EPYC).", "single points in four functionals, with PBE0's charges and bond orders, in the DFT code, 3 runs (4 to 11 atoms): 15 to 160 s each on 4 vCPUs (AMD EPYC).", "PBE0 single points without and with spin–orbit coupling, in the DFT code, 4 runs (4 to 15 atoms): 3 to 19 s each on 4 vCPUs (AMD EPYC).", "CCSD(T) in a triple-zeta basis, and MP2 in a quadruple-zeta one, in the DFT code, 3 runs (11 to 19 atoms): 37 to 285 s each on 16 vCPUs (AMD EPYC).", "CCSD(T) in a triple-zeta basis, and MP2 in a quadruple-zeta one, in the DFT code, 2 runs (4 to 8 atoms): 3 to 8 s each on 4 vCPUs (AMD EPYC).", "search for the saddle point, with the learned potential OrbMol-v2 (19 atoms): 420 s on 4 vCPUs (AMD EPYC).", "PBE0-D3(BJ) saddle search and vibrations, in the DFT code (19 atoms): 178 s on 8 vCPUs (AMD EPYC).", "PBE0 single points without and with spin–orbit coupling, in the DFT code (19 atoms): 19 s on 8 vCPUs (AMD EPYC)."]}